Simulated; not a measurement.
{"formula": "Ba3MgRu2O9", "space_group": "P6_3/mmc", "property": "lattice thermal conductivity", "of": {"temperature_K": 300}, "method": {"name": "the phonons' Boltzmann equation with three-phonon, four-phonon and isotope scattering but none by spins, and wave-like tunnelling between branches, on forces from r²SCAN", "program": "The DFT code, phono3py 4.13 and FourPhonon 1.3, with our own scripts for the force constants", "known_error": "In our test of r²SCAN near 300 K on 44 crystals that are bonded in three dimensions, it lay typically 13% above single crystals' measured values and 50% above polycrystals', and one in ten was off by a factor of 2. None of those was a metal or a magnet, or held hydrogen."}, "notes": ["The crystal is taken as perfectly ordered, and any mixing of its elements on one kind of site, as in a solid solution, would usually lower the conductivity, and greatly if their masses differ widely.", "The conductivity is a mean over directions, for the perfect lattice as it is at 0 K, whether or not that survives to this temperature.", "The force constants were fitted to the forces in 44 randomly displaced supercells, with Born charges found by perturbation theory with PBEsol+U, on the crystal as relaxed in that, with a U of 3.5 eV on Ru.", "The forces are those of the antiferromagnetic state that was calculated, at 0 K. Heat that the spins carry is left out, and so is their scattering of phonons. That scattering would lower the lattice's part, above all where the spins are disordered. In our test at 300 K, MnF₂, MnO and MnTe, and NiO and Fe₂O₃ with a U, came out at 0.7 to 1.4 times their measured conductivities, but Cr₂O₃ at 3.4 times.", "The strongest bonds set the cubic forces' share, which says little of a loosely held atom.", "The carriers' medians are weighted by the heat that each mode carries, and that of the free path needn't be the product of the other two. These medians follow whichever modes still carry the heat, so more scattering can raise them.", "Branches are counted from the lowest at each wavevector.", "The phonons' mesh has 147 wavevectors, and a listed mode's share of the heat is that of all its equivalent wavevectors together. The modes nearest Γ also stand for the longer waves that the mesh misses, so their shares, and those of the lowest frequencies, depend on the mesh.", "Tunnelling between branches is in the conductivity, and is left out of the shares of the heat and of the medians.", "The grains' walls are taken to scatter every phonon.", "An element's sites are numbered in the order in which the structure lists them.", "The heat capacity and the diffusivity too are the vibrations' alone.", "Wavevectors q are in the reciprocal axes of the conventional cell.", "The remaining notes are on the crystal's structure and ground state.", "r²SCAN can choose the wrong magnetic order, or give one to a crystal that really has none."], "caution": "The crystal's structure or ground state is in some doubt; see the notes after the results.", "structure": {"cell": {"a": 5.773, "c": 14.167}, "sites": [["Ba", "2b", 0, 0, 0.25], ["Ba", "4f", "1/3", "2/3", 0.0905], ["Mg", "2a", 0, 0, 0], ["Ru", "4f", "1/3", "2/3", 0.6536], ["O", "6h", 0.5165, 0.033, 0.25], ["O", "12k", 0.1717, 0.3434, 0.5833]], "relaxed_in": "r²SCAN", "starting_structure": "a calculated one from the Materials Project"}, "values": {"conductivity_W_per_m_K": 4.1, "conductivity_by_axis_W_per_m_K": {"a": 4.1, "b": 4.1, "c": 4.2}, "isotopically_pure_conductivity_W_per_m_K": 4.2, "conductivity_in_100_nm_grains_W_per_m_K": 3.0, "frequency_below_which_heat_is_carried_in_100_nm_grains_cm-1": {"50%": 65, "90%": 245}, "percent_of_heat_by_the_lowest_three_branches_in_100_nm_grains": 44, "lattice_thermal_diffusivity_mm2_per_s": 1.7, "isochoric_heat_capacity_MJ_per_m3_K": 2.45, "heat_carriers": {"median_free_path_nm": 28, "median_speed_km_per_s": 2.7, "median_lifetime_ps": 11, "percent_of_heat_capacity_that_carries_half_the_heat": 0.79}, "frequency_below_which_heat_is_carried_cm-1": {"50%": 57, "90%": 178}, "percent_of_heat_by_frequency_cm-1": {"0 to 50": 30, "50 to 100": 47, "100 to 150": 9, "150 to 200": 4, "200 to 250": 3, "250 to 300": 2, "300 to 350": 1, "over 350": 4}, "percent_of_heat_by_branch": {"1": 17, "2": 19, "3": 15, "4": 4, "5": 15, "6": 1, "7 to 90": 29}, "modes_that_carry_the_most_heat": [{"branch": 3, "at": "q = (1/7, 0, 0)", "equivalent_wavevectors": 6, "frequency_cm-1": 54, "speed_km_per_s": 5.3, "lifetime_ps": 17, "percent_of_heat": 10.4}, {"branch": 5, "at": "q = (1/7, 0, 1/3)", "equivalent_wavevectors": 12, "frequency_cm-1": 65, "speed_km_per_s": 4.7, "lifetime_ps": 11, "percent_of_heat": 8.9}, {"branch": 2, "at": "q = (1/7, 0, 1/3)", "equivalent_wavevectors": 12, "frequency_cm-1": 40, "speed_km_per_s": 3.0, "lifetime_ps": 21, "percent_of_heat": 6.6}, {"branch": 5, "at": "q = (0, 0, 1/3)", "equivalent_wavevectors": 2, "frequency_cm-1": 45, "speed_km_per_s": 5.4, "lifetime_ps": 29, "percent_of_heat": 5.6}, {"branch": 2, "at": "q = (1/7, 0, 0)", "equivalent_wavevectors": 6, "frequency_cm-1": 31, "speed_km_per_s": 3.1, "lifetime_ps": 25, "percent_of_heat": 5.0}, {"branch": 1, "at": "q = (1/7, 0, 1/3)", "equivalent_wavevectors": 12, "frequency_cm-1": 38, "speed_km_per_s": 2.9, "lifetime_ps": 16, "percent_of_heat": 4.9}, {"branch": 1, "at": "q = (1/7, 0, 0)", "equivalent_wavevectors": 6, "frequency_cm-1": 26, "speed_km_per_s": 2.6, "lifetime_ps": 21, "percent_of_heat": 3.2}, {"branch": 1, "at": "q = (1/7, 1/7, 1/3)", "equivalent_wavevectors": 12, "frequency_cm-1": 53, "speed_km_per_s": 2.5, "lifetime_ps": 11, "percent_of_heat": 2.0}], "heat_capacity_weighted_anharmonic_linewidth_percent_of_frequency": 1.8, "cubic_forces_at_classical_thermal_displacements_percent_of_harmonic": 16, "four_phonon_percent_of_heat_carrying_phonons_scattering": 7, "tunnelling_percent_of_conductivity": 9}, "ground_state": {"method": "r²SCAN", "program": "dft", "energy_above_hull_meV_per_atom": 0, "magnetic_order": "antiferromagnetic"}, "notes_on_the_results": {"notes": ["The conductivity would be 7% higher without four-phonon scattering, and 1% lower in the relaxation-time approximation.", "Our own correction for the longest sound waves, which phono3py's mesh samples poorly, gives 17% of the conductivity.", "Tunnelling isn't calculated again for the mean values without four-phonon scattering, with one isotope of each element and in grains, but is held at 0.39 W/(m K).", "By the fitted force constants, the lowest optical mode at Γ is 62 cm⁻¹, moving the atoms mostly perpendicular to c, with 59% of its kinetic energy on Ba (59% on Ba2), 20% on O (18% on O2) and 17% on Ru; and the lowest mode of the waves that double the cell, at A, is 33 cm⁻¹, moving the atoms mostly perpendicular to c, with 55% of its kinetic energy on Ba (38% on Ba2 and 17% on Ba1), 23% on Ru and 18% on O (13% on O2). Under 40 cm⁻¹ the fit can be off by tens of cm⁻¹, and can hide a weak instability.", "A separate calculation of its harmonic spectrum, by frozen waves, found no imaginary mode at its own wavevectors.", "The remaining notes are on the crystal's structure and ground state.", "Against the structure on which the magnetic orders were first compared, the lowest one's relaxation strains the crystal by up to 1.8% and shifts atoms by up to 0.11 Å.", "Without a U, the gap in r²SCAN of a compound with moments on an open d shell can be several times too narrow.", "The ground state leaves out spin–orbit coupling, which is strong on Ru, and can change or remove the moments, and with them the order and any gap."]}, "run_times": {"this_property": ["Drawing of randomly displaced supercells: 2 s on 4 vCPUs (Intel Xeon).", "r²SCAN single point, 48 runs (spin-polarised): from 30 s (120 atoms, 3 k-points) to 3.2 min (150 atoms, 6 k-points) on 16 vCPUs, summing to 67 min.", "PBEsol+U single point (30 atoms, 32 k-points, spin-polarised): 30 s on 4 vCPUs (AMD EPYC).", "PBEsol+U single point (30 atoms, 147 k-points, spin-polarised): 23 s on 16 vCPUs (AMD EPYC).", "PBEsol+U relaxation (30 atoms, 32 k-points, spin-polarised, 7 steps): 24 s on 16 vCPUs (AMD EPYC).", "PBEsol+U single point with band energies, 3 runs (30 atoms, 147 k-points, spin-polarised): from 34 s (bands at 17 k-points) to 49 s (bands at 41 k-points) on 16 vCPUs (AMD EPYC), summing to 2.1 min.", "PBEsol+U DFPT permittivity and Born charges with their ground state (30 atoms, 108 k-points, 144-point k-mesh for the field's response in a reduced basis, spin-polarised): 9.8 min on 16 vCPUs (AMD EPYC).", "phono3py and FourPhonon, phonon Boltzmann transport with three-phonon scattering and randomly sampled four-phonon processes, after a fit of force constants to given forces (30 atoms, 147 three-phonon q-points): 3.6 min on 16 vCPUs (AMD EPYC).", "Together these used 22 vCPU-hours."]}}